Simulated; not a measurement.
{"formula": "KNaSmTaO5", "space_group": "P4/nmm", "property": "relaxed structure and formation energy", "method": {"name": "r²SCAN", "program": "our DFT code", "known_error": "On compounds of trivalent lanthanides with 4f in the core in our tests, it missed measured volumes by 1.5% and five formation enthalpies by 0.1 eV per atom on average. Its competing phases and elements may have used one too. Put on one zero, their energies agreed within 0.13 meV per atom in nine of ten, but about one magnetic run in fifty ended in another state."}, "notes": ["A learned potential took the relaxation's first steps, and DFT finished it. No distortion of lower symmetry was looked for, except any that an order of spins or orbitals brings, so the crystal may be unstable against one.", "The values with spin–orbit coupling rest on a further run, with no atom moved. All the others leave it out. In our tests on six compounds, our DFT code and VASP differed by 0.01 eV per atom on average in the coupling's effect on the formation energy.", "The hull is built from a list of measured and predicted phases of these elements, in the same method. Most of those were relaxed by a learned potential and then loosely by DFT, which in a few left the potential's cell as it was.", "A label such as O1 counts that element's sites, in the structure's order.", "Our list of phases has no other structure of this formula, so none was compared.", "Sm is calculated as trivalent, with its 4f electrons held in the core, so their moment and levels are left out. Its PAW file is pslibrary's, regenerated with an added f projector that was set by agreement with VASP.", "Holding 4f in the core leaves false steps in formation energy from one lanthanide to the next. In our tests against measurement, and relative to La₂O₃, the sesquioxides in plain r²SCAN are bound too weakly by 0.4 eV for each Pr, 0.25 for Nd and 0.1 for Sm, and too strongly by up to 0.1 for Tb to Er and 0.2 for Tm. Gd's and Lu's, with 4f in the valence, are 0.15 and 0.2 too weak on that scale. The steps are smaller in alloys. The energy above the hull mostly cancels these steps. A frozen 4f shell overstates the lanthanides' contraction. In our r²SCAN tests against measured cells, insulators' volumes were typically 2% too large with Pr or Nd and 1 to 2% too small with Dy to Tm, against 0.5% too large with Y, La or Lu. Sm's empty 4f level may really lie below the conduction band, and narrow the gap.", "The gap in r²SCAN is usually too narrow, unless a real 4f level lies inside it.", "Its values with spin–orbit coupling are our DFT code's without it, plus the changes that VASP finds in r²SCAN, since our DFT code can't add it with our PAW files that hold 4f electrons in the core."], "values": {"formation_energy_eV_per_atom": -2.987, "energy_above_hull_meV_per_atom": 0, "band_gap_eV": 4.05, "gap_is_direct": true, "least_direct_gap_eV": 4.05, "density_g_per_cm3": 5.9, "volume_Å3_per_atom": 14.8, "magnetic_order_without_4f_moments": "none", "formation_energy_with_spin_orbit_eV_per_atom": -2.977, "band_gap_with_spin_orbit_eV": 4.04, "least_direct_gap_with_spin_orbit_eV": 4.04, "dimensions_of_bonding": 3, "is_polar": false, "nearest_neighbours_Å": {"Ta–O": 1.84, "Na–O": 2.27, "Sm–O": 2.45, "K–O": 2.86}, "neighbours": {"K": "12 O (4 at 2.86 and 8 at 3.39 Å) [distorted KO₁₂ cuboctahedron]", "Na": "5 O (1 at 2.27 and 4 at 2.29 Å) [NaO₅ square pyramid]", "Sm": "8 O at 2.45 Å [SmO₈ cube]", "Ta": "5 O (1 at 1.84 and 4 at 1.95 Å) [TaO₅ square pyramid]", "O1": "1 Ta at 1.84 Å, 1 Na at 2.27 Å and 4 K at 2.86 Å", "O2": "1 Ta at 1.95 Å, 1 Na at 2.29 Å, 2 Sm at 2.45 Å and 2 K at 3.39 Å"}, "shortest_distances_of_other_pairs_Å": {"Sm–Ta": 3.47, "K–Na": 3.47, "Na–Sm": 3.55, "K–Ta": 3.56}, "lowest_mixture_of_other_formulas": [{"formula": "K2Na2Sm4Ta2O13", "space_group": "C2/c", "share_of_atoms": 0.639, "formation_energy_eV_per_atom": -3.156, "structure_is_from": "the Materials Project"}, {"formula": "Na3TaO4", "space_group": "C2/m", "share_of_atoms": 0.148, "formation_energy_eV_per_atom": -2.521, "structure_is_by_analogy": true}, {"formula": "KTaO3", "space_group": "Pm-3m", "share_of_atoms": 0.139, "formation_energy_eV_per_atom": -2.928, "structure_is_from": "the Materials Project"}, {"formula": "K3TaO4", "space_group": "P-1", "share_of_atoms": 0.074, "formation_energy_eV_per_atom": -2.459, "structure_is_by_analogy": true}], "energy_above_that_mixture_meV_per_atom": -9}, "structure": {"origin_choice": 2, "cell": {"a": 5.691, "c": 8.226}, "sites": [["K", "2a", 0.75, 0.25, 0], ["Na", "2c", 0.25, 0.25, 0.2411], ["Sm", "2b", 0.75, 0.25, 0.5], ["Ta", "2c", 0.25, 0.25, 0.7407], ["O", "2c", 0.25, 0.25, 0.9649], ["O", "8j", 0.0187, 0.0187, 0.6693]], "relaxed_in": "r²SCAN", "before_relaxation": {"source": "a calculated one from the Materials Project", "space_group": "P4/nmm", "origin_choice": 2, "cell": {"a": 5.749, "c": 8.321}, "sites": [["K", "2a", 0.75, 0.25, 0], ["Na", "2c", 0.25, 0.25, 0.2409], ["Sm", "2b", 0.75, 0.25, 0.5], ["Ta", "2c", 0.25, 0.25, 0.7404], ["O", "2c", 0.25, 0.25, 0.9647], ["O", "8j", 0.0189, 0.0189, 0.6689]]}}, "notes_on_the_results": {"notes": ["Through its 5 O, Na shares edges with 4 Sm, and corners with 5 Ta. Through its 8 O, Sm shares edges with 4 Na, 4 Sm and 4 Ta. Through its 5 O, Ta shares edges with 4 Sm, and corners with 5 Na. That count leaves out K.", "The formation energy is relative to bcc K, bcc Na, rhombohedral Sm, bcc Ta and O₂ molecules.", "The relaxed crystal is itself among the listed phases, one from the Materials Project, and the Materials Project or the COD lists a sample in its space group.", "No moments survive from a start with parallel spins.", "The band gap is direct, at Z. The valence bands are as high at Γ, to within 0.01 eV.", "In VASP's r²SCAN, the gap with spin–orbit coupling is 4.06 eV, against 4.06 eV without it."]}, "run_times": {"relaxation_and_ground_state": ["The learned potential PET-OMat, first guess at the structure, which DFT may not use (18 atoms): 7 s on 4 vCPUs (Intel Xeon).", "Our DFT code, r²SCAN single point, 2 runs (18 atoms): 14 s (36 k-points, spin-polarised) and 14 s (150 k-points) on 4 vCPUs (AMD EPYC).", "Our DFT code, r²SCAN relaxation (18 atoms, 36 k-points, 6 steps): 9 s on 4 vCPUs (AMD EPYC).", "Our DFT code, r²SCAN single point with band energies, 3 runs (18 atoms, 36 k-points): from 14 s (bands at 13 k-points) to 16 s (bands at 44 k-points) on 4 vCPUs (AMD EPYC), summing to 44 s."]}}